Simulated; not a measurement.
{"formula": "Ti6Sn2O", "space_group": "P-3m1", "property": "dilute substitutional solute", "of": {"solute": "Ir"}, "method": {"name": "r²SCAN supercell, relaxed in a fixed cell and corrected for its strain", "program": "dft", "known_error": "In pure non-magnetic metals, plain r²SCAN missed 22 measured heats of solution by 0.13 eV on average and up to 0.5, 32 changes of volume by 0.6 Å³ and up to 3.8, with transition metals' the worst, and 18 bindings with a vacancy by 0.07 eV and up to 0.2, and all three heats at saturation were 0.3 to 0.7 eV too high; no compound was checked; no magnet was checked in this functional."}, "notes": ["One atom of Ir took the place of one of Sn or Ti or O in an antiferromagnetic supercell of 54 atoms that repeats every 9.6 Å, and the atoms were relaxed in the fixed cell. Each of three unlike sites was calculated.", "The values leave out spin–orbit coupling."], "caution": "Some of these results are doubtful; see the notes after them.", "values": {"heat_of_solution_from_its_element_eV": null, "heat_of_solution_at_saturation_eV": null, "change_of_volume_Å3_per_solute_atom": null}, "structure": {"cell": {"a": 5.91, "c": 4.783}, "sites": [["Ti", "6i", 0.1644, 0.8356, 0.2615], ["Sn", "2d", "1/3", "2/3", 0.7562], ["O", "1a", 0, 0, 0]], "relaxed_in": "r²SCAN", "starting_structure": "a guess, made by putting other elements into another crystal's structure, and relaxing or resizing it with learned potentials"}, "ground_state": {"method": "r²SCAN", "program": "dft", "energy_above_hull_meV_per_atom": 0, "magnetic_order": "antiferromagnetic", "kind_of_order_is_decided_in_this_method": false}, "notes_on_the_results": {"notes": ["Those differ slightly, which adds to the error of any difference between the runs, and can by itself fail a check.", "With the Ir on Sn, a check fails. It changes the moments of atoms over 5.1 Å away by up to 0.6 μB, so the supercell has left the crystal's magnetic state. So the numbers below are only as calculated, and none counts as a value.", "Its heat of solution on Sn is −1.15 eV, counted from fcc Ir (space group Fm-3m), so dissolving it gives off heat. That is for the growth of the host that favours the solute most, with a chemical potential, counted from the element at 0 K, of −1.06 eV for Sn, in equilibrium with solid Ti₃O from the Materials Project and solid Ti₃Sn from the Materials Project. The heat would be −0.13 eV on Ti and 1.07 eV on O, in the growth that favours each. So those differences needn't be site preferences. The Ir prefers the site of Sn to that of Ti by 1.37 eV where the host is grown poorest in Sn, the site of Sn to that of Ti by 0.31 eV where it is poorest in Ti, and the site of Sn to that of Ti by 1.28 eV where it is poorest in O. At saturation the heat on Sn is 1.00 eV, with chemical potentials, counted from the elements at 0 K, of −1.74 eV for Ir and −0.66 eV for Sn, in equilibrium with solid Ti₂O (structure by analogy) and solid Ti₂Ir (structure by analogy). That heat depends on how stable solid Ti₂O and solid Ti₂Ir really are, for which only a predicted structure was used. The higher the heat at saturation, the less dissolves.", "With the Ir on Sn, relaxing moves the nearest atoms: 12 Ti by 0.06 Å inwards on average. The Ir ends 0.14 Å off the site, and as nearest neighbours has 12 Ti at 2.76 to 2.97 Å. By the cell's stress and the host's bulk modulus, each atom of Ir would shrink the crystal by 6.8 Å³, or 42% of a mean atom's volume. For the fixed cell's strain, 0.01 eV has been taken off its energy there. The Ir has a moment of 0.14 μB. A real solute's may fluctuate or be screened, which this calculation can't show, and its size and heat depend on it. The cell has a net moment of 3.04 μB, along the solute's.", "On Ti the Ir would change the volume by −0.8 Å³, has next to no moment, and has 8 Ti at 2.66 to 3.16 Å, 4 Sn at 2.74 to 2.96 Å and 1 O at 2.80 Å.", "With the Ir on O, a check fails. It changes the moments of atoms over 5.7 Å away by up to 0.4 μB, so the supercell has left the crystal's magnetic state. That bears only on a much dearer site's figure.", "No site between the atoms was calculated. Each cell was relaxed again after the Ir had been pushed 0.3 Å off its place, so that no symmetry could hold it. That lowered the cell's energy by 0.56 eV for the lone Ir on O, and the results above are for that form. A lower form may still have been missed. Zero-point motion and the entropy of vibrations are left out.", "The remaining notes are on the crystal's structure and ground state.", "The magnetic order is undecided, since the lowest states are too close to rank with confidence. Only some starts reach its moments, and DFT often gives such a metal moments that the real one lacks, so this one's may not be real."]}, "run_times": {"this_property": ["Choice of a supercell: 2 s on 16 vCPUs (AMD EPYC).", "r²SCAN single point, 15 runs (spin-polarised): from 26 s (18 atoms, 576 k-points) to 30 min (54 atoms, 192 k-points) on 16 vCPUs, summing to 89 min.", "r²SCAN relaxation in a fixed cell, 9 runs (54 atoms, 3×3×3 k-mesh, spin-polarised): from 36 s (5 steps) to 29 min (18 steps) on 16 vCPUs, summing to 76 min.", "r²SCAN relaxation in a fixed cell, with its SCF unconverged (54 atoms, 3×3×3 k-mesh, spin-polarised, 4 steps): 89 min on 16 vCPUs (Intel Xeon).", "r²SCAN relaxation in a fixed cell (54 atoms, 3×3×3 k-mesh, spin-polarised, 6 steps): 1.8 h on 32 vCPUs (Intel Xeon).", "Together these used 124 vCPU-hours.", "Its runs, timed or not, include those on the perfect crystal, but not any shared ones behind its elements' energies and its competing phases."]}}